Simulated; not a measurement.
{"formula": "Fe17Ni12", "space_group": "I-43m", "property": "Bader charges", "method": {"name": "r²SCAN, with Bader's analysis of the density", "program": "our DFT code", "known_error": "In our tests on over 100 crystals, our DFT code's and VASP's mean charges of an element differed by 0.01 e in the median, and by about 0.3 e at most, in perchlorates, where our DFT code's match a calculation with all the electrons."}, "notes": ["Sites are numbered by element in the order of the structure's list, and are given only where an element's atoms differ by 0.05 e or more.", "A Bader charge is not an oxidation state: in a salt it's usually smaller, and in an alloy it also counts how the atoms share the space.", "Our own script averages the atoms' charges, and gives any maximum of the density on a bond between two like atoms of a non-metal or metalloid to those atoms.", "Electrons between the atoms, as in an electride, count as an atom's unless the density has a maximum there.", "The remaining notes are on the crystal's structure and ground state.", "r²SCAN puts the magnetic metals Cr, Fe and Co too low in energy beside many of their compounds, so one that has been made can seem unstable, most of all where that element is among its competing phases.", "r²SCAN can give a metal moments that are too large, or that the real one lacks, and can choose the wrong order."], "structure": {"cell": {"a": 8.738}, "sites": [["Fe", "2a", 0, 0, 0], ["Fe", "8c", 0.1773, 0.1773, 0.1773], ["Fe", "24g", 0.1409, 0.1409, 0.4572], ["Ni", "24g", 0.0936, 0.0936, 0.7166]], "relaxed_in": "r²SCAN", "starting_structure": "a calculated one from the Alexandria database"}, "values": {"mean_charges_e": {"Fe": 0.27, "Ni": -0.39}, "charges_of_unlike_sites_e": {"Fe1": 0.44, "Fe2": 0.35, "Fe3": 0.23}, "mean_basin_volumes_Å3": {"Fe": 11.3, "Ni": 11.8}}, "ground_state": {"method": "r²SCAN", "program": "our DFT code", "energy_above_hull_meV_per_atom": 78, "magnetic_order": "ferromagnetic"}, "run_times": {"this_property": ["Our DFT code, r²SCAN single point with Bader charges (29 atoms, 7×7×7 k-mesh, spin-polarised): 5.6 min on 16 vCPUs (Intel Xeon)."]}}